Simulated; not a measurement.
{"material": "PtSSe (S–Pt–Se from the bottom) on PtSe₂, parallel", "series": ["One layer on PtSe₂, parallel, on a common lattice: the upper layer changes", "PtSSe (S–Pt–Se from the bottom) on one layer, parallel, on a common lattice: the lower layer changes"], "method": "Plane-wave PAW DFT in VASP, with static nuclei and a dipole correction, for a free-standing stack. It's relaxed in r²SCAN+rVV10 at 400 eV and 12×12 k-points, and again in each of rev-vdW-DF2, optB86b-vdW and LDA, on that method's own lattice. The layers are strained to one lattice, at which their tensions cancel, so there is no moiré. HSE06-D3(BJ) gives single points on the r²SCAN+rVV10 structures, at 350 eV and 9×9 k-points. Levels are generalised Kohn–Sham ones, on the mesh and the lines of symmetry, or for HSE06 on its mesh and at the main method's edges and valleys. Spin–orbit coupling is left out unless it's named, and starts with spin were tried in r²SCAN+rVV10. Each layer's type of structure is assumed, and it may never have been made in that form. The whole upper layer is shifted along the cell's long diagonal, and at each shift only its mean place in the plane is held. Each stacking keeps its symmetry, which in the hollows is threefold. Barriers and stresses are read from a Fourier series through those energies and slopes. Real bilayers switch by moving their walls, so the barrier gives no coercive field. The FFT grids are set by hand, so that compared runs share them, and VASP warns wherever one is under its accurate size.", "definitions": "In the eclipsed stacking the facing anions lie over each other, and the hollow ones are a third and two thirds of the cell's long diagonal from it. A stacking's letters are its planes' sites from the bottom, with capitals for the anions and a space between layers. Two layers are parallel if the sites run the same way from the first plane of each to its second. The binding energy is against the layers alone on the same lattice, per area of one interface, and a spacing is between the facing planes of atoms. The potential's step is the electrostatic potential in the vacuum above less that below, and so is positive where the dipole points up. An electron's vacuum level is that much higher below than above. The polarisation is the dipole per area, which is ε₀ times the step. The moved electrons are those that cross the middle of a gap as the layers are put together.", "known_errors": ["Against measurements, r²SCAN+rVV10's mean absolute error, as a share of their mean, is 16% for the steps of BN's and four dichalcogenides' parallel stacks of 2 to 6 layers (chiefly Wang et al., arXiv:2108.07659, and Cao et al., arXiv:2407.20303; 14 values, mostly too low; 18% in changes between like cases, with 13 of 16 the right way; mark met); 2.8% for a BN bilayer's steps up to 1.7 GPa (arXiv:2609.30491; 5 values, mostly too high; 13% in changes between like cases, with 10 of 10 the right way; mark met); 6% for the splittings at K between the layers of WSe₂ (2 values; 36% in changes between like cases, with 1 of 1 the right way; mark met); 7% for bilayers' shear modes (10 values, mostly too low; 29% in changes between like cases, with 4 of 4 the right way; mark met); 6% for their breathing modes (7 values, mostly too low; 48% in changes between like cases, with 5 of 5 the right way; mark met); 51% for a shear wall's width in WS₂ (Weston et al., arXiv:1911.12664, who don't define it; 1 value, too high; mark missed); 0.3% for hexagonal layers' lattice constants, against their bulk crystals' (11 values, mostly too high; 2.2% in changes between like cases, with 53 of 53 the right way; mark met); 1.6% for the distances between layers' middles, against their bulk crystals' (13 values, mostly too high; 3.4% in changes between like cases, with 67 of 67 the right way; mark met). The marks are our own, and were set beforehand.", "Barriers and binding energies weren't checked against measurements. In an early sample of these bilayers, the bridge's energy differs from the RPA's by 6% (40 cases, and 30% at worst) in r²SCAN+rVV10, and by 77% (40 cases, mostly above, and 124% at worst) in HSE06-D3(BJ). Neither the RPA nor HSE06-D3(BJ) has its own spacings, on which that energy depends steeply.", "The LDA has no long-range dispersion. Its binding energies in an early sample of bilayers differ from r²SCAN+rVV10's by 34% (144 cases, mostly below, and 50% at worst).", "In an early sample, Quantum ESPRESSO differs from VASP by 7% (47 cases, mostly below, and at worst −9.9 against +1.9 mV) in the step, and 11% (56 cases, mostly below, and 18% at worst) in the bridge's energy. Each such percentage is the sum of the differences' sizes over the sum of the values'. A later case can differ by more than the sample's worst.", "A Janus layer's own step differs between the codes through Quantum ESPRESSO's potentials, which were made for PBE. In one MoSSe layer its step is 11% under VASP's with PseudoDojo's and 5% over with SG15's, while harder potentials move VASP's by under 2%.", "Band edges and gaps weren't checked against measurements. These methods' gaps, HSE06's included, are usually under a free layer's quasiparticle gap."], "layers_from_the_bottom": [{"layer": "PtSe₂", "structure": "octahedral (T)", "r²SCAN+rVV10": {"own_lattice_constant_A": 3.687, "strain_percent": -1.12, "size_of_its_own_step_V": 0.0}}, {"layer": "PtSSe (S–Pt–Se from the bottom)", "structure": "octahedral (T)", "r²SCAN+rVV10": {"own_lattice_constant_A": 3.607, "strain_percent": 1.09, "size_of_its_own_step_V": 0.736}}], "symmetry": "The two hollow stackings aren't related by symmetry, so they can differ in energy, and their dipoles needn't be opposite.", "lattice_constant_A": {"r²SCAN+rVV10": 3.646, "rev-vdW-DF2": 3.669, "optB86b-vdW": 3.666, "LDA": 3.636}, "binding_energy_in_the_lower_hollow_meV_per_A2": {"r²SCAN+rVV10": 21.43, "LDA": 23.4}, "stackings": {"first hollow": {"sites": "AbC AbC", "spacing_A": {"r²SCAN+rVV10": 2.704, "rev-vdW-DF2": 2.443, "optB86b-vdW": 2.456, "LDA": 2.21}, "potential's_step_mV": {"r²SCAN+rVV10": 477.1, "rev-vdW-DF2": 394.0, "optB86b-vdW": 399.7, "LDA": 361.9, "HSE06-D3(BJ)": 581.1}, "upward_force_left_on_the_upper_layer_eV_per_A_per_cell": {"HSE06-D3(BJ)": -0.165}, "electrons_moved_up_1e12_per_cm2": {"r²SCAN+rVV10": [8.51]}, "shear_mode_of_rigid_layers_per_cm": {"r²SCAN+rVV10": 22.9, "rev-vdW-DF2": 29.3, "optB86b-vdW": 28.8, "LDA": 37.0}, "breathing_mode_of_rigid_layers_per_cm": {"r²SCAN+rVV10": 23.3, "rev-vdW-DF2": 29.0, "optB86b-vdW": 28.3, "LDA": 39.6}, "gap_eV": {"r²SCAN+rVV10": 0.66, "LDA": 0.181, "HSE06": 1.04}, "valence_and_conduction_edges_against_the_vacuum_above_eV": {"r²SCAN+rVV10": [-4.972, -4.311], "LDA": [-4.693, -4.512], "HSE06": [-5.086, -4.046]}, "their_places": {"r²SCAN+rVV10": ["0.21 of the way from Γ to K, with 60% and 40% on the layers from the bottom", "0.52 of the way from Γ to M, with 31% and 69% on the layers from the bottom"], "rev-vdW-DF2 with spin–orbit coupling": ["0.21 of the way from Γ to K, with 64% and 36% on the layers from the bottom", "0.52 of the way from Γ to M, with 34% and 66% on the layers from the bottom"], "HSE06": ["0.21 of the way from Γ to K, with 62% and 38% on the layers from the bottom", "0.52 of the way from Γ to M, with 27% and 73% on the layers from the bottom"]}}, "second hollow": {"sites": "AbC BcA", "energy_over_the_first_hollow_meV_per_cell": {"r²SCAN+rVV10": 31.06, "optB86b-vdW": 67.95, "LDA": 127.93, "HSE06-D3(BJ)": 89.03}, "spacing_A": {"r²SCAN+rVV10": 3.07, "rev-vdW-DF2": 2.985, "optB86b-vdW": 2.988, "LDA": 2.891}, "potential's_step_mV": {"r²SCAN+rVV10": 556.2, "rev-vdW-DF2": 491.6, "optB86b-vdW": 499.2, "LDA": 464.9, "HSE06-D3(BJ)": 649.3}, "upward_force_left_on_the_upper_layer_eV_per_A_per_cell": {"HSE06-D3(BJ)": -0.13}, "electrons_moved_up_1e12_per_cm2": {"r²SCAN+rVV10": [5.22]}, "shear_mode_of_rigid_layers_per_cm": {"r²SCAN+rVV10": 12.9, "rev-vdW-DF2": 11.7, "optB86b-vdW": 11.8, "LDA": 11.0}, "breathing_mode_of_rigid_layers_per_cm": {"r²SCAN+rVV10": 27.4, "rev-vdW-DF2": 28.1, "optB86b-vdW": 28.0, "LDA": 29.6}, "gap_eV": {"r²SCAN+rVV10": 0.912, "rev-vdW-DF2": 0.645, "rev-vdW-DF2 with spin–orbit coupling": 0.559, "optB86b-vdW": 0.665, "LDA": 0.601, "HSE06": 1.326}, "valence_and_conduction_edges_against_the_vacuum_above_eV": {"r²SCAN+rVV10": [-5.169, -4.256], "rev-vdW-DF2": [-5.096, -4.45], "rev-vdW-DF2 with spin–orbit coupling": [-5.018, -4.46], "optB86b-vdW": [-5.049, -4.384], "LDA": [-5.042, -4.441], "HSE06": [-5.327, -4.001]}, "their_places": {"r²SCAN+rVV10": ["0.24 of the way from Γ to K, with 65% and 35% on the layers from the bottom", "0.50 of the way from Γ to M, with 21% and 79% on the layers from the bottom"], "rev-vdW-DF2 with spin–orbit coupling": ["0.24 of the way from Γ to K, with 75% and 25% on the layers from the bottom", "0.50 of the way from Γ to M, with 23% and 77% on the layers from the bottom"], "HSE06": ["0.24 of the way from Γ to K, with 67% and 33% on the layers from the bottom", "0.48 of the way from Γ to M, with 17% and 83% on the layers from the bottom"]}}, "bridge": {"sites": "midway between the hollows", "energy_over_the_first_hollow_meV_per_cell": {"r²SCAN+rVV10": 41.88, "LDA": 123.0, "HSE06-D3(BJ)": 95.5}, "spacing_A": {"r²SCAN+rVV10": 3.078, "LDA": 2.798}, "potential's_step_mV": {"r²SCAN+rVV10": 545.3, "LDA": 439.5, "HSE06-D3(BJ)": 647.9}, "upward_force_left_on_the_upper_layer_eV_per_A_per_cell": {"HSE06-D3(BJ)": -0.132}}, "eclipsed": {"sites": "AbC CaB", "energy_over_the_first_hollow_meV_per_cell": {"r²SCAN+rVV10": 118.07, "optB86b-vdW": 154.74, "LDA": 205.19, "HSE06-D3(BJ)": 234.73}, "spacing_A": {"r²SCAN+rVV10": 3.726, "rev-vdW-DF2": 3.614, "optB86b-vdW": 3.614, "LDA": 3.562}, "potential's_step_mV": {"r²SCAN+rVV10": 633.7, "rev-vdW-DF2": 566.7, "optB86b-vdW": 576.7, "LDA": 549.7, "HSE06-D3(BJ)": 726.3}, "upward_force_left_on_the_upper_layer_eV_per_A_per_cell": {"HSE06-D3(BJ)": -0.103}}}, "sliding_between_the_hollows": {"change_in_the_step_from_the_first_to_the_second_mV": {"r²SCAN+rVV10": 79.1, "rev-vdW-DF2": 97.6, "optB86b-vdW": 99.5, "LDA": 102.9, "HSE06-D3(BJ)": 68.2}, "half_the_change_in_polarisation_pC_per_m": {"r²SCAN+rVV10": 0.35, "rev-vdW-DF2": 0.432, "optB86b-vdW": 0.44, "LDA": 0.456, "HSE06-D3(BJ)": 0.302}, "methods_agree_on_that_change's_sign": "yes", "methods_agree_on_the_lower_hollow": "yes", "barrier_from_the_lower_hollow_meV_per_cell": {"r²SCAN+rVV10": 42.53, "LDA": 131.74}, "barrier_from_the_lower_hollow_meV_per_A2": {"r²SCAN+rVV10": 3.694, "LDA": 11.505}, "barrier_from_the_higher_hollow_meV_per_cell": {"r²SCAN+rVV10": 11.47, "LDA": 3.82}, "largest_shear_stress_out_of_the_lower_hollow_MPa": {"r²SCAN+rVV10": 869.0, "optB86b-vdW": 1413.0, "LDA": 2554.0}}, "r²SCAN+rVV10_along_the_long_diagonal": {"shift_from_the_eclipsed_stacking_A": [0.0, 1.052, 2.105, 2.631, 3.157, 3.684, 4.21, 5.262], "energy_meV_per_cell": [118.07, 84.46, 0.0, 23.96, 41.88, 38.8, 31.06, 84.93], "spacing_A": [3.726, 3.394, 2.704, 2.899, 3.078, 3.101, 3.07, 3.423], "potential's_step_mV": [633.7, 586.4, 477.1, 509.1, 545.3, 556.9, 556.2, 595.7]}, "r²SCAN+rVV10_structure_in_the_first_hollow": {"cell_A": [[3.1573, -1.8229, 0.0], [3.1573, 1.8229, 0.0], [0.0, 0.0, 23.0]], "fractional_positions": {"Se": "0.0000 0.0000 0.3275; 0.6667 0.6667 0.4447; 0.6667 0.6667 0.6725", "Pt": "0.3333 0.3333 0.3866; 0.3333 0.3333 0.6144", "S": "0.0000 0.0000 0.5623"}}, "run_times": ["r²SCAN+rVV10 relaxation in VASP, 15 runs (3 to 6 atoms): 46 to 280 s each on 8 vCPUs (AMD EPYC, Intel Xeon).", "r²SCAN+rVV10 relaxation in VASP, 6 runs (6 atoms): 314 to 534 s each on 16 vCPUs (AMD EPYC).", "r²SCAN+rVV10 single point and bands in VASP, 2 runs (6 atoms): 118 to 135 s each on 16 vCPUs (Intel Xeon).", "r²SCAN+rVV10 single points in VASP, 2 runs (6 atoms): 587 to 589 s each on 8 vCPUs (AMD EPYC).", "rev-vdW-DF2 relaxation in VASP, 18 runs (3 to 6 atoms): 22 to 308 s each on 8 vCPUs (AMD EPYC, Intel Xeon).", "rev-vdW-DF2 single point and bands in VASP, 2 runs (6 atoms): 93 to 96 s each on 8 vCPUs (AMD EPYC).", "rev-vdW-DF2 single point and bands with spin–orbit coupling in VASP, 2 runs (6 atoms): 227 to 306 s each on 16 vCPUs (AMD EPYC).", "rev-vdW-DF2 single points in VASP, 2 runs (6 atoms): 295 to 310 s each on 8 vCPUs (AMD EPYC, Intel Xeon).", "optB86b-vdW relaxation in VASP, 18 runs (3 to 6 atoms): 26 to 408 s each on 8 vCPUs (AMD EPYC, Intel Xeon).", "optB86b-vdW single point and bands in VASP, 2 runs (6 atoms): 75 to 82 s each on 8 vCPUs (AMD EPYC, Intel Xeon).", "optB86b-vdW single points in VASP, 2 runs (6 atoms): 224 to 241 s each on 8 vCPUs (AMD EPYC).", "LDA relaxation in VASP, 18 runs (3 to 6 atoms): 18 to 464 s each on 8 vCPUs (AMD EPYC, Intel Xeon).", "LDA single point and bands in VASP, 2 runs (6 atoms): 84 to 93 s each on 8 vCPUs (AMD EPYC).", "LDA single points in VASP, 2 runs (6 atoms): 164 to 268 s each on 8 vCPUs (AMD EPYC).", "HSE06-D3(BJ) single point in VASP, 4 runs (6 atoms): 344 to 1,955 s each on 32 vCPUs (AMD EPYC).", "r²SCAN+rVV10 single points with spin in VASP, 2 runs (6 atoms): 221 to 484 s each on 8 vCPUs (AMD EPYC).", "r²SCAN+rVV10 single points of the layers, together and alone, in VASP, 2 runs (6 atoms): 211 to 223 s each on 8 vCPUs (AMD EPYC)."]}